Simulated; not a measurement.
{"title": "Electromigration: the electrons' wind on Al as it jumps into a vacancy of OsAl", "method": "Plane-wave PAW DFT, at 570 eV with a Fermi–Dirac smearing of 0.1 eV and no spin–orbit coupling, in a cell of 108 sites at the cold lattice. r²SCAN relaxed this named jump's ends, from shaken starts, and its path, by a nudged elastic band of five images that also tried three routes to the side, and searched its start and top for lower electronic states. Other routes through the crystal weren't searched here. On a spline through that band, and with no further relaxation, 13 images (half of them by symmetry) gave self-consistent Hamiltonians on 4×4×4 k-points, which the program projected on s, p and d orbitals on 2×2×2. The highest energy is that of a parabola through the top three. The wind is from our own script, and not from that program. It sets each Hamiltonian into the infinite crystal, solves for the scattered waves at the Fermi level (broadened by 0.06 eV) to all orders, fills them as a current would with one relaxation time for all, and sums their work on the atom and its yielding neighbours. Between images it interpolates the Hamiltonians by a cubic, and takes more points of that wherever the force peaks. PBEsol, RPBE and LAK take the same path, scaled to each one's own volume of the crystal, and start from the same spin state. This is a jump in the bulk, whereas atoms in a thin line mostly move along its boundaries and faces. LAK's energies aren't given.", "our tests": "From cells of 64 sites to ones of 108 or 125, r²SCAN's K changed by 1 to 11% for the own atoms of Al, Cu and Mo, by 9 µΩ·cm (over half of a value near zero) for Rh's, and by 40% for Ni in NiAl. From about 100 sites to twice as many, it changed by 7% for that jump and by 4% for one of Al in CuAl2. Twice as many images changed it by 2% or less for Mn in Cu and Nb in Al3Nb, by 3 and 12 µΩ·cm (17% and nearly all, of values near zero) for Ir in IrAl and Rh in RhSi, and by 6 to 48% for Co in Cu, Rh, Ir, W and Co2Si, whose electronic state seems to switch on the way. A band of 11 images changed it by at most 5% in five crooked jumps, and twice the broadening raised Mo's by 11%. On unrelaxed jumps in PBEsol, a rough second route through the program's own linear response gave the force at the top within about 15% in Cu and Al and 35% in Mo. The single relaxation time is untested, and matters most where electrons and holes nearly cancel.", "lab check": "This method missed its lab check. Against 14 firmly measured effective charges times resistivities, nearly all in noble or simple metals, the main method had the wrong sign in 1 (sodium, whose cold cell distorted), and erred by a factor of 1.7 on average, with a wrong sign counted as tenfold. Against 14 less certain ones it had the wrong sign in 4, and the factor was 3.3. In transition metals its sign was wrong in 3 of 4. Most measurements include the direct force, and laboratories differ severalfold. We found none for Ru, Mo, Rh, Ir, W or a compound.", "host": {"formula": "OsAl", "structure": "CsCl type", "space group": "Pm-3m (221)", "a, b and c in r²SCAN, Å": [2.998, 2.998, 2.998]}, "jump": {"sites": "from the Al site to another", "length, Å": 3.0, "in units of a, b and c": [1.0, 0.0, 0.0], "its path, in r²SCAN": "With its copies this jump leads through the whole crystal."}, "result": {"about": "K is the current's work over the whole jump, divided by the jump's length, the charge e and the current density. It's negative where the atom is pushed along the electrons' flow, towards the anode, and K over the metal's resistivity is the wind's part of this jump's effective charge Z*. The field's direct force isn't in it. An element's measured Z* combines all the jumps that carry it through the crystal, and a solute's also has the flow of vacancies around it.", "the wind's coefficient K, in µΩ·cm, for a current along the jump": {"r²SCAN": 82, "PBEsol": 91, "RPBE": 93, "LAK": 75}, "K with the Fermi level 0.05 eV lower and higher, in r²SCAN": [92, 73], "direction": "As calculated, with the current along the jump, the wind pushes it against the electrons' flow in each method, and their range is 21% of their mean. K's real sign may be the opposite, since this method often had the wrong sign against the few, uncertain measurements in transition metals.", "the size of its mean force at 10 MA/cm², in r²SCAN, eV/µm": 0.082, "the highest energy over the start, with no current, eV": {"r²SCAN": 2.6, "PBEsol": 2.47, "RPBE": 2.26}, "rates": {"about": "The common logarithm of (kT/h) exp(−E/kT), per second, for this jump once the vacancy is there, with the highest energy as E. The prefactor is assumed, so it may be a power of ten or two off. In our tests, larger cells changed such barriers by up to 7%, or by up to about 2.5 powers of ten at 105 °C.", "105 °C": {"r²SCAN": -21.8, "PBEsol": -20.0, "RPBE": -17.2}, "400 °C": {"r²SCAN": -6.3, "PBEsol": -5.3, "RPBE": -3.8}}}, "along the path, in r²SCAN": {"the atom's progress along the jump at each image, Å": [-0.05, 0.1, 0.29, 0.55, 0.85, 1.17, 1.5, 1.82, 2.14, 2.45, 2.71, 2.9, 3.05], "energy at each image, eV": [0.0, 0.08, 0.35, 0.89, 1.67, 2.34, 2.6, 2.34, 1.67, 0.89, 0.35, 0.08, 0.0], "K in each stretch between images, µΩ·cm": [74, 127, 119, 93, 54, 37, 37, 54, 92, 119, 127, 74], "its nearest atoms in r²SCAN, Å": {"at the start": ["4 Os at 2.57", "3 Os at 2.58", "1 Os at 2.59", "1 Al at 2.95", "2 Al at 2.99", "1 Al at 3.00", "1 Al at 3.01"], "at the top": ["4 Os at 2.36"]}, "the whole defect's resistivity, µΩ·cm per at.%": {"by our script, with Ziman's formula, along the jump": {"at the start": 7.67, "at the middle image": 16.2}}}, "series": ["The electrons' wind on the host atoms in conductors for wiring"], "structures, in r²SCAN": {"crystal": {"primitive vectors, Å": [[2.998, 0.0, 0.0], [0.0, 2.998, 0.0], [0.0, 0.0, 2.998]], "atoms, Å": ["Al 0 0 0", "Os 1.499 1.499 1.499"], "supercell, in primitive vectors": [[3, 0, 3], [0, 3, 3], [0, -3, 3]]}, "the jump's two sites, Å": [[0.0, 0.0, 0.0], [2.998, 0.0, 0.0]], "the atom and its nearest at the start, from its first site": ["Al -0.048 -0.001 -0.003", "Os -1.496 1.504 -1.503", "Os -1.496 -1.505 -1.503", "Os -1.496 -1.504 1.503", "Os -1.495 1.503 1.502", "Os 1.559 1.418 1.44", "Os 1.558 1.425 -1.441", "Os 1.559 -1.424 -1.441", "Os 1.559 -1.419 1.441", "Al -2.996 0 0", "Al 0.01 -2.99 0", "Al 0.01 2.991 0.001", "Al -0.004 0 -3.003", "Al -0.006 0 3.005"], "the atom and its nearest at the top, from its first site": ["Al 1.499 0 0", "Os 1.498 1.669 1.672", "Os 1.5 1.669 -1.672", "Os 1.5 -1.669 -1.672", "Os 1.498 -1.669 1.672", "Al 0.013 3.031 -0.001", "Al 0.013 -3.031 -0.001", "Al 2.985 3.031 0.001", "Al 2.986 -3.031 0.001", "Al 0.023 0 -3.046", "Al 2.975 0 3.046", "Al 0.023 0 3.047", "Al 2.975 0 -3.048", "Os 4.394 -1.405 -1.424", "Os 4.394 1.405 -1.424", "Os 4.394 -1.406 1.424", "Os -1.396 -1.405 1.424", "Os -1.396 1.405 1.424", "Os 4.394 1.406 1.424", "Os -1.396 1.406 -1.424", "Os -1.396 -1.406 -1.424"]}, "run_times": ["r²SCAN relaxation of the perfect crystal (2 atoms): 7 s on 8 vCPUs (Intel Xeon).", "r²SCAN relaxations and nudged elastic band in the DFT code (107 atoms): 6,387 s on 16 vCPUs (Intel Xeon).", "r²SCAN single points along a jump, with their models in local orbitals, in the DFT code (107 atoms): 2,023 s on 32 vCPUs (Intel Xeon).", "PBEsol stresses of the perfect crystal, for its volume, in the DFT code (2 atoms): 14 s on 8 vCPUs (Intel Xeon).", "PBEsol single points along a jump, with their models in local orbitals, in the DFT code (107 atoms): 621 s on 32 vCPUs (AMD EPYC).", "RPBE stresses of the perfect crystal, for its volume, in the DFT code (2 atoms): 13 s on 8 vCPUs (Intel Xeon).", "RPBE single points along a jump, with their models in local orbitals, in the DFT code (107 atoms): 760 s on 32 vCPUs (AMD EPYC).", "LAK stresses of the perfect crystal, for its volume, in the DFT code (2 atoms): 16 s on 8 vCPUs (Intel Xeon).", "LAK single points along a jump, with their models in local orbitals, in the DFT code (107 atoms): 872 s on 32 vCPUs (AMD EPYC).", "r²SCAN residual resistivity in the DFT code (107 atoms): 156 s on 16 vCPUs (Intel Xeon)."]}